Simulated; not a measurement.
{"reaction": "[MoO₄]²⁻ + C₆H₆O₂ ⇌ [MoO₃(C₆H₄O₂)]²⁻ + H₂O", "what": "Exchange of hydroxide, oxide or water for C₆H₆O₂, to give Mo(VI) with 1 × catecholate, at a net charge of −2", "ligand": {"name": "catecholate", "as_a_neutral_molecule": "C₆H₆O₂", "SMILES_without_its_movable_protons,_and_with_its_donors_numbered": "[O-:1]c1ccccc1[O-:2]"}, "about": "An equilibrium in water at 25 °C and infinite dilution, of the sort that decides what wet etches, cleans and polishes dissolve and keep in solution. A complex here has one central atom, and is given in its lowest form found, with whatever number of bound waters that has. Ions and ligands are crossed to fill series, so many of these species would really precipitate, polymerise or react further, or form too slowly to be seen, and none of that is considered.", "series": ["Exchange of hydroxide, oxide or water for C₆H₆O₂, to give M(VI) with 1 × catecholate, at a net charge of −2", "Exchange of hydroxide, oxide or water for L, with a charge of 0, to give Mo(VI) with 1 × L, at a net charge of −2", "Exchange of hydroxide, oxide or water for C₆H₆O₂, to give Mo(VI) with n × catecholate, at a net charge of −2", "Exchange of hydroxide, oxide or water for C₆H₆O₂, to give Mo(VI) with 1 × catecholate, at a net charge of q"], "method": {"solvent": "There are two models of the water, both inside a continuum. The fuller one gives each solute 12 explicit outer waters, beyond any that are bound to its centre. The other has no outer waters. The continuum has no hydrogen bonds, and hydrates small or highly charged ions too weakly, so without outer waters a reaction that neutralises charge is often too favourable by many powers of ten.", "structures": "The learned potential OrbMol-v2, with a cheap continuum and corrections from DFT, searched the number of bound waters, the donors, the protons' places, the shape and the conformation. The lowest forms were then relaxed in B3LYP-D4 by PySCF, in C-PCM water with SMD's radii, with def2-SVP on H to F, def2-TZVP on heavier atoms (less the main groups' f functions), and diffuse functions on N, chalcogens and halogens. They were ranked by their free energy in ωB97M-V, the main method, less 8 kJ/mol for each bound water, which is our estimate of its gain from outer waters. The lowest was given outer waters, as were any close second and any likely form with one or two more bound waters, which may last only among outer ones. The lowest of those was then taken, by that method and the potential's vibrations, or by DFT's own where those were in doubt. It's used in every method. The model with no outer waters uses the form from which that cluster was begun, which needn't be its own lowest. Except under its clusters, a species is described below as it is with no outer waters.", "outer_waters": "The learned potential searched about 250 arrangements of the outer waters on that form, and B3LYP-D4 relaxed the whole of the likeliest cluster in which the solute keeps its protons and ligands. Its vibrations are from one-sided differences of DFT's forces, less the potential's estimate of their anharmonic error. A solute X has the chemical potential of X(H₂O)₁₂, less that of (H₂O)₁₂ at a twelfth of the liquid's concentration. One minimum so stands for the liquid's many arrangements. Bound waters may come off as it relaxes, which leaves more than 12 outer ones, and those further ones are subtracted at water's own chemical potential. The solute's conformation isn't searched again among the waters, so it may keep an inner hydrogen bond that they would really open. A free ligand, or an ion with only water's ligands, usually has the mean of two or three independent searches. Any CCSD(T) value with outer waters is ωB97M-V's, plus what CCSD(T) changes in the reaction without them, in which each proton is for this counted as H₃O⁺ less H₂O. There is none if a species has another form among the waters.", "free_energies": "All methods share the terms for nuclear motion: a rigid rotor with B3LYP-D4's unscaled harmonic vibrations, from differences of its forces, with Grimme's free-rotor entropy for modes under about 100 cm⁻¹. Small imaginary wavenumbers, which waters' nearly free turns often give, count as real. The terms include the spin's multiplicity and the symmetry number, which for a complex and its clusters is that of its donors on the nearest ideal polyhedron, halved if it's chiral and its ligand isn't. A linear complex has the whole molecule's, if that is larger. Other forms, conformers and orbital degeneracy aren't counted. Solutes are at 1 mol/L, and water is the pure liquid.", "stand_ins": "So it searched again, with a closed-shell element standing in for the centre, for the forms and outer waters of [MoO₄]²⁻, and for the forms and outer waters of [MoO₃(C₆H₄O₂)]²⁻. DFT relaxed both results with the real element, and the second was taken if it was clearly lower or a new form.", "energies": "Final energies are single points by PySCF, in the def2-TZVPD basis with density fitting, in SMD's continuum of water at 25 °C, with SMD18's radii for Br and I and at least 2 Å for each metal. Elements past Kr have def2's scalar-relativistic core potentials, and there is no other relativity, no spin–orbit coupling and no counterpoise correction. The second continuum is C-PCM, with 1.2 times the van der Waals radii (1.32 Å for H, and at least 2.4 Å for metals) and no surface tensions. The values in a vacuum are on the same structures. There most ions with two or more negative charges don't bind their last electrons, which only the basis holds in. CCSD(T) is a composite estimate of its basis limit in a vacuum, with ωB97M-V's solvation energy added: Hartree–Fock in quadruple zeta, MP2's correlation extrapolated from triple and quadruple zeta (both by PySCF), and Psi4's DLPNO-CCSD(T) less its local MP2 in triple zeta, with its normal cut-offs, but for a tight one on pairs and looser ones on triples. The bases are jun-cc-pV(n+d)Z for H, B to F and Al to Cl, cc-pwCVnZ for the d block, and aug-cc-pwCVnZ less its highest diffuse shell for the heavier p block, with core potentials from Cu on. The d block's outer cores and the heavier p block's d shells are correlated, and other cores are frozen. On 14 small reactions of ours, the local approximation was 0.014 eV (0.6% of their mean size) from canonical CCSD(T) on average, and at most 0.04 eV (3%), and bound every complex a little too weakly. The local approximation can err more for a metal's oxo ions than for other species. On seven such reactions it was within 0.04 eV of canonical CCSD(T) for four, and off by 1.0, 2.2 and 2.3 powers of ten for the rest, the last being for HMnO₄'s pKa with no outer waters, which it puts at −2.0 against the canonical −4.3 (about 50% off).", "water": "With outer waters, a water molecule's chemical potential is the step from (H₂O)₁₂ to (H₂O)₁₃, by the means of about 16 searches of each. Without them, it's that of one molecule in the continuum, at 55.34 mol/L.", "properties": "Charges, spins and Wiberg's bond orders are of ωB97M-V's orbitals in SMD, in intrinsic atomic orbitals that are built on the free atoms' Hartree–Fock orbitals. The frontier levels are that calculation's too, where the lowest empty one is often a diffuse state, and the dipole is about the centre of mass.", "tests": "Of 464 species that were searched again with twice the starts, 13 came out over 14 kJ/mol lower with outer waters, which is 2.5 powers of ten in a constant, and 13 as much higher. The largest fall was 25 kJ/mol. Of 925 searches of outer waters on ions that had several, 1 ended over 25 kJ/mol above their middle one, or the lower of two. Such a stray is left out, but wouldn't be noticed in a complex with a ligand, which nearly always has only one. In 189 reactions with no outer waters, ωB97M-V/def2-QZVPPD was 2.9 kJ/mol from the main method on average (4.2% of their free energies' mean size). In 189 reactions with no outer waters, ωB97M-V by Psi4 was 0.9 kJ/mol from the main method on average (1.3% of their free energies' mean size).", "runs": "The runs below include those on rival forms, whose warnings needn't apply to the forms that are used."}, "results": [{"model": "with 12 outer waters", "equation": "[MoO₄]²⁻ + C₆H₆O₂ ⇌ [MoO₃(C₆H₄O₂)]²⁻ + H₂O", "known_error": "We found too few measured constants of this sort to check it. As a rough guide, this is the check of our binding constants. Against 553 binding constants that were measured, or follow from measured constants, ωB97M-V's values with 12 outer waters were 2.5 powers of ten off on average (50% of their mean size), with a mean error of +1.8.", "scatter": "Independent searches of one solute's outer waters scatter by about 6 kJ/mol, which here is a standard deviation of about 1.3 in the value.", "log₁₀ K of exchange": {"ωB97M-V": -0.5, "PBE0-D3(BJ)": -1.5, "r²SCAN-D4": -0.6}}, {"model": "with no outer waters", "equation": "[MoO₄]²⁻ + C₆H₆O₂ ⇌ [MoO₃(C₆H₄O₂)]²⁻ + H₂O", "known_error": "We found too few measured constants of this sort to check it. As a rough guide, this is the check of our binding constants. Against 553 binding constants that were measured, or follow from measured constants, ωB97M-V's values with no outer waters were 9.3 powers of ten off on average (185% of their mean size), with a mean error of +9.3.", "log₁₀ K of exchange": {"ωB97M-V": 1.6, "PBE0-D3(BJ)": 1.9, "r²SCAN-D4": 3.3, "LC-ωPBE-D3(BJ)": 1.8}, "in_another_continuum": {"ωB97M-V in C-PCM": 4.0}}], "free_energy's_parts_kJ_per_mol": {"ωB97M-V energy in a vacuum": -149.1, "ωB97M-V SMD solvation": 128.9, "B3LYP-D4 nuclear motion, with spin and symmetry": 10.9, "total with no outer waters": -9.3, "ωB97M-V change to the model with outer waters": 12.4, "total with 12 outer waters": 3.1}, "species": [{"species": "[MoO₄]²⁻", "spin": "singlet", "coordination_number": 4, "shape": "tetrahedral", "bonds_to_the_centre": [{"donor": "O", "B3LYP-D4_lengths_Å": [1.773, 1.773, 1.773, 1.774], "ωB97M-V_bond_orders": [1.31, 1.31, 1.31, 1.31]}], "ωB97M-V_charges_e": {"Mo": 1.81, "O, on average": -0.95}, "ωB97M-V_levels_eV": {"highest filled": -9.638, "lowest empty": 1.028}, "ωB97M-V_dipole_D": 0.01, "ωB97M-V_SMD_solvation_energy_kJ_per_mol": -935.3, "CCSD_T1_diagnostic": 0.0265, "B3LYP-D4_zero_point_energy_kJ_per_mol": 28.4, "B3LYP-D4_symmetric_stretch_of_the_bonds_to_the_centre_cm⁻¹": 895, "symmetry_number": 12, "searched": {"relaxations by the learned potential": 528, "constitutions ranked by DFT": 19, "forms that DFT began to relax": 13}, "its_clusters_with_outer_waters": [{"hydrogen_bonds_given_to_the_outer_waters": 0, "hydrogen_bonds_taken_from_them": 9, "ωB97M-V_charge_on_them_e": -0.6, "B3LYP-D4_bonds_to_the_centre_Å": {"O": [1.754, 1.773, 1.779, 1.782]}, "ωB97M-V_chemical_potential_less_that_with_no_outer_waters_kJ_per_mol": -24.2}, {"hydrogen_bonds_given_to_the_outer_waters": 0, "hydrogen_bonds_taken_from_them": 8, "ωB97M-V_charge_on_them_e": -0.53, "B3LYP-D4_bonds_to_the_centre_Å": {"O": [1.768, 1.772, 1.774, 1.775]}, "ωB97M-V_chemical_potential_less_that_with_no_outer_waters_kJ_per_mol": -25.8}, {"hydrogen_bonds_given_to_the_outer_waters": 0, "hydrogen_bonds_taken_from_them": 9, "ωB97M-V_charge_on_them_e": -0.59, "B3LYP-D4_bonds_to_the_centre_Å": {"O": [1.753, 1.766, 1.784, 1.785]}, "ωB97M-V_chemical_potential_less_that_with_no_outer_waters_kJ_per_mol": -27.0}]}, {"species": "C₆H₆O₂", "spin": "singlet", "the_ligands'_movable_protons_are_on": {"phenolic O": 2}, "most_positive_proton": {"on": "O", "ωB97M-V_charge_e": 0.426, "B3LYP-D4_bond_length_Å": 0.97}, "ωB97M-V_most_negative_donor's_charge_e": -0.57, "ωB97M-V_levels_eV": {"highest filled": -8.312, "lowest empty": 1.026}, "ωB97M-V_dipole_D": 3.54, "ωB97M-V_SMD_solvation_energy_kJ_per_mol": -33.1, "CCSD_T1_diagnostic": 0.0114, "B3LYP-D4_zero_point_energy_kJ_per_mol": 284.4, "symmetry_number": 1, "searched": {"relaxations by the learned potential": 132, "constitutions ranked by DFT": 1, "forms that DFT began to relax": 2}, "its_clusters_with_outer_waters": [{"hydrogen_bonds_given_to_the_outer_waters": 2, "hydrogen_bonds_taken_from_them": 3, "ωB97M-V_charge_on_them_e": 0.05, "ωB97M-V_chemical_potential_less_that_with_no_outer_waters_kJ_per_mol": 5.6}, {"hydrogen_bonds_given_to_the_outer_waters": 2, "hydrogen_bonds_taken_from_them": 3, "ωB97M-V_charge_on_them_e": 0.03, "ωB97M-V_chemical_potential_less_that_with_no_outer_waters_kJ_per_mol": 10.7}, {"hydrogen_bonds_given_to_the_outer_waters": 2, "hydrogen_bonds_taken_from_them": 3, "ωB97M-V_charge_on_them_e": 0.04, "ωB97M-V_chemical_potential_less_that_with_no_outer_waters_kJ_per_mol": 4.7}]}, {"species": "[MoO₃(C₆H₄O₂)]²⁻", "spin": "singlet", "coordination_number": 5, "shape": "distorted trigonal bipyramidal", "opposite_each_other": ["O and phenolic O of C₆H₄O₂"], "bonds_to_the_centre": [{"donor": "phenolic O of C₆H₄O₂", "B3LYP-D4_lengths_Å": [2.066, 2.155], "ωB97M-V_bond_orders": [0.48, 0.38]}, {"donor": "O", "B3LYP-D4_lengths_Å": [1.751, 1.751, 1.757], "ωB97M-V_bond_orders": [1.45, 1.45, 1.45]}], "ωB97M-V_charges_e": {"Mo": 1.82, "C₆H₄O₂": -1.32, "O, on average": -0.83}, "ωB97M-V_levels_eV": {"highest filled": -7.387, "lowest empty": 1.021}, "ωB97M-V_dipole_D": 10.47, "ωB97M-V_SMD_solvation_energy_kJ_per_mol": -808.6, "CCSD_T1_diagnostic": 0.0225, "B3LYP-D4_zero_point_energy_kJ_per_mol": 250.1, "symmetry_number": 1, "searched": {"relaxations by the learned potential": 1056, "constitutions ranked by DFT": 91, "forms that DFT began to relax": 24}, "other_forms": [{"form": "[MoO₃(C₆H₄O₂)(H₂O)]²⁻", "spin": "singlet", "shape": "octahedral", "donors": {"phenolic O of C₆H₄O₂": 2, "O": 3, "H₂O": 1}, "free_energy_above_it_with_no_outer_waters_kJ_per_mol": {"ωB97M-V": 10.5, "PBE0-D3(BJ)": 14.8, "r²SCAN-D4": 8.4, "LC-ωPBE-D3(BJ)": 14.1}}], "B3LYP-D4_harmonic_wavenumbers_cm⁻¹": "18 72 170 190 212 238 253 319 332 338 367 462 514 555 581 606 626 752 761 800 817 828 865 883 904 939 982 1034 1105 1142 1233 1282 1302 1383 1477 1515 1621 1628 3165 3173 3181 3190", "B3LYP-D4_atoms_Å": "Mo 0.000 0.000 0.000; O 1.129 -1.759 0.524; C 1.254 -2.710 -0.398; C 1.942 -3.920 -0.244; C 1.989 -4.829 -1.316; C 1.355 -4.536 -2.528; C 0.662 -3.322 -2.690; C 0.614 -2.419 -1.629; O -0.016 -1.228 -1.661; H 2.437 -4.143 0.705; H 2.527 -5.773 -1.196; H 1.397 -5.248 -3.355; H 0.163 -3.079 -3.632; O -0.937 1.078 -1.023; O -1.045 -0.270 1.378; O 1.367 0.982 0.483", "forms_compared_with_outer_waters": {"about": "Each is from its own search, and as DFT left it. Their free energies are by ωB97M-V and the learned potential's vibrations, and are unsure by about 10 kJ/mol. ", "forms": [{"form": "[MoO₃(C₆H₄O₂)]²⁻", "spin": "singlet", "shape": "square pyramidal", "donors": {"phenolic O of C₆H₄O₂": 2, "O": 3}, "free_energy_kJ_per_mol": 0}, {"form": "[MoO₃(C₆H₄O₂)(H₂O)]²⁻", "spin": "singlet", "shape": "octahedral", "donors": {"phenolic O of C₆H₄O₂": 2, "O": 3, "H₂O": 1}, "free_energy_kJ_per_mol": 5}]}, "its_clusters_with_outer_waters": [{"hydrogen_bonds_given_to_the_outer_waters": 0, "hydrogen_bonds_taken_from_them": 7, "ωB97M-V_charge_on_them_e": -0.45, "B3LYP-D4_bonds_to_the_centre_Å": {"phenolic O of C₆H₄O₂": [2.104, 2.126], "O": [1.742, 1.75, 1.754]}, "ωB97M-V_chemical_potential_less_that_with_no_outer_waters_kJ_per_mol": -15.3}], "the_first_cluster's_B3LYP-D4_atoms_Å": "Mo 0.000 0.000 0.000; O 1.799 -1.091 -0.028; C 2.003 -1.971 -1.032; C 3.046 -2.896 -1.088; C 3.147 -3.736 -2.208; C 2.224 -3.641 -3.255; C 1.179 -2.703 -3.204; C 1.073 -1.874 -2.086; O 0.138 -0.919 -1.911; H 3.763 -2.957 -0.266; H 3.956 -4.470 -2.258; H 2.311 -4.301 -4.122; H 0.455 -2.616 -4.017; O -0.900 1.240 -0.845; O -1.151 -1.074 0.746; O 0.776 0.913 1.282; O 0.797 0.961 -3.829; H 0.455 0.491 -4.623; H 0.525 0.373 -3.086; O 4.200 2.718 1.293; H 4.098 2.437 2.215; H 3.303 3.046 1.025; O -3.279 -1.813 -0.934; H -2.529 -1.585 -0.340; H -2.942 -1.614 -1.835; O -0.618 -0.524 -5.731; H -1.246 -0.734 -4.998; H -1.123 0.031 -6.343; O -2.119 -0.992 -3.424; H -2.445 -0.068 -3.288; H -1.278 -1.008 -2.901; O -5.142 0.173 -0.479; H -4.485 -0.551 -0.625; H -5.731 -0.165 0.210; O 1.701 3.354 0.336; H 1.306 2.531 0.708; H 1.893 3.116 -0.600; O -0.893 3.114 -4.142; H -0.246 2.377 -4.009; H -0.956 3.217 -5.104; O -2.800 1.601 -2.759; H -2.277 2.185 -3.352; H -2.192 1.483 -1.989; O 3.085 -1.479 2.359; H 3.925 -1.898 2.124; H 2.628 -1.346 1.494; O 3.944 0.652 -0.582; H 4.086 1.298 0.147; H 3.199 0.088 -0.283; O 2.578 2.475 -2.177; H 3.087 1.768 -1.712; H 2.006 2.003 -2.813"}], "run_times": ["a search by a learned potential (OrbMol-v2, with a cheap continuum), with single points by B3LYP-D4 in C-PCM water in PySCF, 4 runs (3 to 25 atoms): 18 to 566 s each on 8 vCPUs (AMD EPYC).", "relaxation of the likeliest forms by B3LYP-D4 in C-PCM water, in PySCF, 4 runs (3 to 14 atoms): 17 to 63 s each on 4 vCPUs (AMD EPYC).", "a search by a learned potential (OrbMol-v2, with a cheap continuum), with single points and forces by B3LYP-D4 in C-PCM water in PySCF, 3 runs (14 to 25 atoms): 142 to 1,032 s each on 8 vCPUs (AMD EPYC, Intel Xeon).", "relaxation of the likeliest forms by B3LYP-D4 in C-PCM water, in PySCF, 7 runs (11 to 19 atoms): 102 to 927 s each on 8 vCPUs (AMD EPYC, Intel Xeon).", "a search by a learned potential (OrbMol-v2, with a cheap continuum and a closed-shell stand-in for the centre), with single points by B3LYP-D4 in C-PCM water in PySCF, 2 runs (11 to 25 atoms): 65 to 319 s each on 8 vCPUs (AMD EPYC, Intel Xeon).", "a search by a learned potential (OrbMol-v2, with a cheap continuum and a closed-shell stand-in for the centre), with single points and forces by B3LYP-D4 in C-PCM water in PySCF, 3 runs (14 to 25 atoms): 167 to 963 s each on 8 vCPUs (AMD EPYC).", "vibrations by B3LYP-D4 in C-PCM water, in PySCF, 3 runs (3 to 14 atoms): 5 to 352 s each on 4 vCPUs (AMD EPYC).", "def2-TZVPD single points in PySCF, in four functionals in SMD water, and in ωB97M-V also in C-PCM and a vacuum, 8 runs (3 to 19 atoms): 11 to 1,143 s each on 4 vCPUs (AMD EPYC, Intel Xeon).", "a search for forms with more bound waters by a learned potential (OrbMol-v2, with a cheap continuum), with single points by B3LYP-D4 in C-PCM water in PySCF, 2 runs (11 to 22 atoms): 34 to 75 s each on 8 vCPUs (AMD EPYC).", "a search of outer waters by a learned potential (OrbMol-v2, with a cheap continuum), 8 runs (41 to 55 atoms): 584 to 1,308 s each on 32 vCPUs (AMD EPYC, Intel Xeon).", "relaxation with outer waters by B3LYP-D4 in C-PCM water, in PySCF, 13 runs (41 to 55 atoms): 470 to 1,931 s each on 16 vCPUs (AMD EPYC, Intel Xeon).", "a search of outer waters by a learned potential (OrbMol-v2, with a cheap continuum), with a closed-shell stand-in for the centre, 5 runs (41 to 55 atoms): 423 to 1,525 s each on 32 vCPUs (AMD EPYC, Intel Xeon).", "vibrations with outer waters by B3LYP-D4 in C-PCM water, in PySCF, 11 runs (41 to 52 atoms): 1,084 to 3,056 s each on 32 vCPUs (AMD EPYC, Intel Xeon).", "def2-TZVPD single points in PySCF, in three functionals in SMD water, 6 runs (41 to 50 atoms): 561 to 996 s each on 16 vCPUs (AMD EPYC, Intel Xeon).", "vibrations by B3LYP-D4 in C-PCM water, in PySCF, 2 runs (16 to 19 atoms): 273 to 427 s each on 16 vCPUs (AMD EPYC).", "def2-TZVPD single points in PySCF, in three functionals in SMD water, 2 runs (52 to 55 atoms): 1,122 to 1,289 s each on 32 vCPUs (AMD EPYC, Intel Xeon)."]}